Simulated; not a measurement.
{"property": "adsorption energy", "adsorbate": "C2H6", "adsorbate_name": "ethane", "adsorbate_formula": "C2H6", "surface": "a free monolayer of MoS₂", "series": ["Adsorption of ethyl compounds, EtX, on a free monolayer of MoS₂, changing the head group X", "Adsorption of the C2 hydrocarbons on a free monolayer of MoS₂, changing the order of the C–C bond", "Adsorption of C2H6 on layered materials, changing the material"], "definition": "The energy of the slab with one adsorbate, less those of the relaxed clean slab and the free adsorbate, so that a negative one means binding. It has no zero-point, thermal or spin–orbit term.", "method": "Plane-wave PAW DFT, with a dipole correction and Gaussian smearing of 0.01 eV, extrapolated to none. r²SCAN+rVV10 relaxed the slabs at a cutoff of 570 eV with a shifted 2×2 mesh. rev-vdW-DF2, RPBE-D3, HSE06-D3 and ωB97M-V are self-consistent single points on those structures, at 510 eV (570 for ωB97M-V). D3 is the dftd3 library's, with zero damping for RPBE and Becke–Johnson damping for HSE06. The free adsorbate is in a box, at Γ. The DFT code's cutoffs are the middle of a smooth edge, and its single points have its search for lower electronic states. The slab's runs have no spin, and that with the adsorbate was tested for a magnetic state.", "slab": "The sheet has the bulk crystal's lattice, and one atom is held so that it can't drift. Its cell has 32 S and 16 Mo, and one adsorbate on one side, which is 0.72 per nm².", "search": "The learned potential PET-MAD with D3 proposed poses from 80 starts and 48 further moves. DFT took a few steps in 10 trials, and went on to relax 4. The search was for the whole molecule, and didn't look for its reactions, whose products may lie much lower. Starts were put in contact, so a barrier may lie between the gas and a structure here.", "known_errors": "Against 9 measured energies of hydrocarbons, N₂ and CO on graphite or graphene, r²SCAN+rVV10 passed our check. It missed them by 0.01 eV on average (3% of their mean), and changes between like cases by 0.02 eV (7%). The other methods' errors in the energies were 6% in rev-vdW-DF2 and 6% in RPBE-D3. No other layered crystal was checked, so this case counts as unchecked. In 76 adsorptions of molecules on silicon and, less often, its oxide and nitride, mostly weak ones, the mean differences from our values corrected to CCSD(T) were 8% (0.05 eV) for r²SCAN+rVV10, 10% for rev-vdW-DF2, 12% for ωB97M-V, 15% for RPBE-D3 and 17% for HSE06-D3. In 70 random cases, two searches that were at least as thorough as this one differed by over 0.05 eV in five (by up to 1.2 eV, or about 50%), and in a sixth only one of them found a minimum with the molecule whole. So a lower structure is missed in a few per cent or more. In 25 cases, 1.3 to 2 times the area moved the energy by 0.02 eV on average (1%), and 0.19 at most. In 27 cases on nine crystalline faces, a slab half as thick again moved it by 0.01 eV on average (1%) and 0.08 at most, but on rutile TiO₂(110) the thickness moved it by up to 0.3 eV (12%).", "adsorption_energy_eV": {"r²SCAN+rVV10": -0.19, "rev-vdW-DF2": -0.19, "RPBE-D3": -0.24, "HSE06-D3": -0.28, "ωB97M-V": -0.24}, "agreement": "The 5 functionals agree on the sign. They span 0.09 eV, or 47% of r²SCAN+rVV10's value.", "in_r²SCAN+rVV10": {"geometry": {"about": "A bond here is a distance within 0.4 Å of the sum of two covalent radii, or 0.3 Å with H.", "binding": "No atom of it is within bonding distance of the surface, and it has no ordinary hydrogen bond.", "pair_that_comes_nearest_to_a_bond_ang": {"adsorbate H to surface S": 3.0}, "height_of_its_lowest_C_over_the_outermost_S_ang": 3.32, "its_most_changed_bonds_free_and_adsorbed_ang": {"C–H": [[1.091, 1.093], [1.091, 1.092], [1.091, 1.092], [1.091, 1.092]], "C–C": [[1.522, 1.521]]}, "largest_move_in_the_slab_but_for_H_ang": {"S": 0.0}, "shortest_distance_to_its_periodic_images_ang": 9.86}, "parts_of_the_energy_eV": {"straining_the_slab": 0.0, "straining_the_adsorbate": 0.0, "joining_the_two_in_those_shapes": -0.19}, "rVV10's_term_within_the_whole_eV": -0.15, "bader_charges_e": {"net_on_the_adsorbate's_atoms": -0.01}, "dipole_of_the_free_adsorbate_debye": 0.0, "shift_of_the_vacuum_level_on_adsorption_eV": -0.04, "structure": {"about": "In Å, from the slab's nearest atom, with z along the outward normal.", "cell_ang": [[12.693, 0.0, 0.0], [-6.346, 10.992, 0.0], [0.0, 0.0, 24.0]], "adsorbate": ["C 3.21 1.88 3.33", "C 1.87 1.18 3.42", "H 3.55 2.22 4.31", "H 3.15 2.76 2.68", "H 3.98 1.23 2.91", "H 1.09 1.84 3.81", "H 1.92 0.31 4.08", "H 1.53 0.82 2.44"], "nearest_atoms_of_the_slab": ["S 0.00 0.00 0.00", "S 3.18 0.00 0.00", "S 1.59 2.75 0.00", "S 4.77 2.75 0.00", "S 3.18 5.50 0.00", "S 6.35 0.00 0.00", "Mo 1.59 0.92 -1.55", "S 1.59 -2.75 0.00", "Mo 3.18 3.66 -1.55", "S -1.58 2.75 0.00"]}}, "orbital_levels_from_the_vacuum_eV": {"about": "A thin slab's edges differ from a thick crystal's, and may be those of either face. An empty level within 1.2 eV of the vacuum is left out.", "r²SCAN+rVV10": {"clean_slab_over_the_whole_zone": {"highest_filled": -6.16, "lowest_empty": -4.4}, "free_adsorbate": {"highest_filled": -8.42}, "clean_slab_on_the_mesh": {"highest_filled": -6.19, "lowest_empty": -4.34}, "with_the_adsorbate_on_the_mesh": {"highest_filled": -6.15, "lowest_empty": -4.3, "shares_of_those_on_the_adsorbate": [0.01, 0.0]}}, "HSE06": {"clean_slab_over_the_whole_zone": {"highest_filled": -6.38, "lowest_empty": -4.23}, "free_adsorbate": {"highest_filled": -9.18}, "clean_slab_on_the_mesh": {"highest_filled": -6.44, "lowest_empty": -4.16}, "with_the_adsorbate_on_the_mesh": {"highest_filled": -6.41, "lowest_empty": -4.13, "shares_of_those_on_the_adsorbate": [0.0, 0.0]}}}, "runs_below": "They are those on the slab with its adsorbate, and any that ran out of memory. The references' had like inputs, and are left out with their warnings. The first steps were stopped after six on purpose, which the DFT code can call a failure.", "run_times": ["search for poses with the learned potential PET-MAD-S 1.6.0 and D3 (56 atoms): 364 s on 16 vCPUs (AMD EPYC).", "r²SCAN+rVV10 first steps from several poses in the DFT code, 3 runs (56 atoms): 369 to 726 s each on 8 vCPUs (AMD EPYC).", "r²SCAN+rVV10 relaxation, 3 runs (56 atoms): 58 to 80 s each on 8 vCPUs (AMD EPYC).", "r²SCAN+rVV10 single point, 2 runs (56 atoms): 635 to 774 s each on 8 vCPUs (AMD EPYC).", "rev-vdW-DF2 and RPBE single points (56 atoms): 73 s on 8 vCPUs (AMD EPYC).", "HSE06 single point (56 atoms): 27 s on one H100.", "ωB97M-V single point (56 atoms): 44 s on one H200."]}